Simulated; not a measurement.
{"material": "amorphous SiO₂/largely crystalline HfO₂ with an oxide layer of 75% Nd and 25% In", "family": "dipole layers between amorphous silica and largely crystalline hafnia", "design": {"dopant": "In", "codopant": "Nd", "share": 75}, "added_cations_1e14_per_cm2": {"In": 1.81, "Nd": 5.44}, "method": "Learned potentials made this structure. NEP89 quenched the two films, and PET-MAD relaxed them, and then, with every mass set to 25 u, melted the middle of the stack at 5000 K, held it at 3200 K for 4.5 ps, cooled it to 1400 K in 9 ps and then to 100 K, and relaxed it. r²SCAN in our DFT code at 500 eV (PAW, Γ point, dipole correction) then relaxed it for up to 12 steps, towards 0.12 eV/Å. Atoms tagged 0 stayed where the potentials put them, and those tagged 2 moved as one body. The undoped stacks' and crystalline oxides' values were calculated beforehand in our DFT code, with the same PAW files. A threshold shift is the vacuum step of a blank, which is the same stack with a layer of HfO₂, less this stack's. The learned potential is poor for open 4f shells, so it melted La in place of Nd, and only the DFT relaxation tells the two apart. There Nd is trivalent, with its 4f electrons held in the core, so their levels are left out of the gap.", "check_against_measurements": "This method missed its check: for six elements, differences between mean shifts were 0.32 V off, where 0.25 was allowed and predicting no change gives 0.44. That supports a large change's direction, and not its size. The other quantities are unchecked. No measured shift was compared for In. No measured shift was compared for Nd.", "limits": "There is no silicon channel, gate metal or fixed charge, and the layer was put at the interface by hand. The potentials have no explicit long-range electrostatics. PET-MAD's energies favour large dipoles more than r²SCAN's do, so it probably exaggerates differences between layers. The slab's free faces can set its gap. The melt's height is fixed by an assumed volume for each oxide, which the added thickness mostly repeats.", "note": "This is one small glass. Its step scatters from glass to glass by 0.6 to 1.2 V, depending on the layer, so only the mean of many is a prediction. A state's shares are as our DFT code divides it among the atoms, and another division would give other shares.", "caution": "Some of these results are doubtful; see the notes after them.", "zero_of_the_shifts": "The blank only adds HfO₂ to HfO₂, which should shift nothing, yet its vacuum step lies 0.26 ± 0.05 V from that of the stack with no layer, for an unknown cause. So the zero of these shifts is unsure by about that much, and those from the blank were mostly more negative than the measured ones.", "threshold_shift_of_all_cells_V": {"mean": -0.506, "standard_error": 0.07, "cells": 128, "mean_from_the_stack_with_no_layer": -0.242}, "r2SCAN": {"vacuum_step_hafnia_less_silica_eV": -0.8, "slab_gap_eV": 3.608, "highest_filled_state_shares": {"O": 0.95, "Si": 0.0, "Hf": 0.03, "In": 0.01, "Nd": 0.01}, "lowest_empty_state_shares": {"O": 0.57, "Si": 0.06, "Hf": 0.02, "In": 0.25, "Nd": 0.11}, "threshold_shift_V": -0.371, "largest_force_left_eV_per_angstrom": 0.672, "dopants": {"In": {"effective_coordination_number": 4.24, "oxygen_bond_angstrom": 2.074, "share_of_its_oxygens_on_Si": 0.56, "share_of_its_oxygens_on_Hf": 0.33}, "Nd": {"effective_coordination_number": 5.47, "oxygen_bond_angstrom": 2.395, "share_of_its_oxygens_on_Si": 0.59, "share_of_its_oxygens_on_Hf": 0.41}}, "Si_O_Si_bridges": 41, "oxygens_on_one_Si": 14, "O_O_bonds": 0}, "structure_from_the_learned_potentials": {"cell_angstrom": [10.5, 10.5, 29.0], "elements": "O O O O O Si Si O O O O O O O Si O O Si O O O Si Si Si Si O O Si O O O Si O Si O O O O O O O Si O O O Si O Si O O Si Si O O Si O Si O O Si Si O O O Si O Si O O Si O Si Hf Hf Hf Hf Hf O O O O Hf O O Hf O Hf Hf Hf O O O O Hf O Hf O O O O O O O O O O O O O O O Hf Hf O Hf O Hf O O O Hf O Hf O O O O Hf O Hf O Hf Hf Hf O O O O O O O O O Hf In Nd O O Nd O O O O Nd Nd O Nd O O Nd O O O In", "tags": "11101111001111100001111010001011000001101101100001000001001011000110000121212121212221212211122211122221221121121221221211112211111121221221221111111111111111111111", "positions_angstrom": [[4.392, 5.432, 14.153], [2.744, 8.492, 10.786], [2.069, 4.686, 10.014], [6.349, 4.383, 5.684], [6.918, 9.162, 8.901], [9.642, 6.258, 15.32], [1.854, 5.428, 11.461], [6.64, 6.707, 9.53], [3.03, 7.819, 6.037], [0.044, 4.913, 8.415], [10.482, 0.481, 9.61], [7.349, 4.69, 10.989], [8.039, 0.622, 10.369], [5.066, 3.914, 12.044], [4.653, 5.38, 12.598], [4.617, 9.996, 6.205], [5.6, 1.878, 5.691], [1.66, 4.864, 8.471], [2.139, 3.711, 7.439], [0.64, 6.479, 11.381], [0.536, 6.617, 16.113], [6.496, 3.356, 11.481], [2.53, 9.179, 9.368], [7.954, 4.515, 5.949], [7.09, 6.301, 11.051], [3.749, 8.804, 8.386], [10.024, 2.492, 7.37], [2.183, 3.877, 5.818], [6.308, 2.628, 10.055], [4.959, 3.397, 7.764], [4.476, 0.406, 11.532], [9.434, 1.433, 10.35], [3.728, 3.622, 5.388], [8.817, 10.15, 6.085], [9.662, 0.844, 5.353], [1.021, 2.878, 5.223], [1.15, 9.013, 8.383], [7.458, 2.761, 12.614], [8.487, 6.668, 11.74], [2.187, 6.271, 7.876], [10.018, 1.767, 11.835], [3.226, 1.098, 10.796], [5.723, 0.973, 8.163], [9.253, 8.797, 10.027], [2.068, 1.308, 11.958], [6.803, 7.678, 8.236], [1.872, 5.429, 5.409], [10.202, 9.527, 8.867], [5.679, 7.827, 7.067], [2.574, 0.271, 9.574], [5.149, 3.364, 6.136], [10.038, 2.383, 5.742], [9.385, 9.998, 7.586], [8.171, 4.303, 7.564], [5.798, 0.552, 6.581], [3.809, 2.333, 9.877], [9.48, 3.697, 8.312], [8.848, 3.365, 5.202], [6.962, 8.97, 11.549], [4.233, 8.568, 6.872], [7.684, 9.545, 10.267], [9.273, 2.972, 9.766], [7.244, 10.468, 6.202], [8.555, 5.945, 5.432], [9.135, 7.288, 6.152], [3.313, 6.022, 11.898], [5.16, 2.304, 8.968], [8.223, 7.359, 7.51], [0.26, 7.228, 6.329], [1.817, 6.752, 6.365], [8.934, 8.699, 5.35], [0.67, 0.922, 12.726], [0.98, 1.358, 23.361], [5.269, 4.847, 19.643], [3.575, 3.109, 22.276], [0.056, 8.326, 19.649], [8.823, 6.608, 22.253], [3.858, 3.064, 20.134], [2.458, 4.857, 21.981], [6.586, 1.183, 17.861], [7.703, 4.859, 21.968], [2.683, 3.017, 18.355], [4.945, 3.113, 23.75], [7.388, 10.103, 23.786], [6.24, 1.357, 23.372], [9.123, 10.086, 20.081], [3.576, 6.61, 22.274], [7.776, 3.076, 18.217], [8.821, 10.108, 22.252], [2.132, 3.106, 23.797], [7.941, 2.75, 16.181], [1.121, 6.318, 19.425], [8.404, 10.258, 16.207], [6.24, 4.858, 23.37], [10.19, 3.108, 23.728], [0.984, 4.856, 23.363], [0.485, 1.543, 14.212], [9.843, 4.764, 14.674], [6.356, 6.612, 19.837], [4.985, 1.365, 21.791], [4.985, 8.359, 21.789], [7.389, 6.609, 23.784], [2.13, 6.609, 23.79], [3.86, 10.147, 20.112], [7.704, 8.358, 21.965], [10.232, 1.362, 21.772], [6.338, 3.044, 19.731], [9.048, 3.083, 20.146], [10.233, 8.362, 21.773], [3.849, 6.752, 20.071], [1.86, 3.698, 16.629], [6.241, 8.356, 23.368], [7.84, 6.632, 18.225], [7.388, 3.11, 23.786], [0.984, 8.36, 23.361], [1.318, 1.352, 18.024], [3.573, 10.112, 22.273], [4.944, 10.112, 23.745], [6.446, 10.134, 19.878], [2.129, 10.109, 23.794], [2.558, 10.204, 18.397], [9.092, 6.588, 19.973], [5.254, 1.309, 19.638], [4.063, 8.557, 18.108], [10.191, 6.61, 23.727], [4.944, 6.61, 23.749], [1.123, 10.143, 19.902], [5.367, 8.397, 19.691], [9.375, 4.451, 17.972], [2.79, 6.774, 18.311], [3.725, 4.862, 18.269], [10.317, 4.785, 19.681], [8.821, 3.109, 22.253], [10.498, 1.378, 19.688], [2.457, 1.361, 21.978], [10.232, 4.857, 21.775], [9.188, 1.412, 18.191], [2.459, 8.362, 21.98], [4.983, 4.863, 21.79], [1.487, 8.412, 18.191], [10.188, 10.114, 23.727], [7.704, 1.358, 21.975], [9.358, 8.47, 18.062], [7.939, 10.103, 18.338], [4.006, 8.714, 15.921], [0.121, 9.017, 15.97], [9.72, 7.479, 14.19], [1.381, 4.406, 12.638], [9.457, 4.27, 12.384], [5.17, 9.606, 14.58], [2.318, 9.899, 16.306], [6.727, 4.891, 18.098], [1.134, 3.238, 19.661], [4.662, 8.847, 12.208], [10.308, 2.612, 16.123], [3.895, 1.381, 18.097], [2.241, 5.217, 14.939], [6.781, 8.365, 18.067], [0.307, 9.83, 12.79], [6.818, 0.972, 15.353], [3.203, 6.864, 16.302], [8.373, 6.494, 16.282], [5.795, 6.477, 12.064], [10.022, 8.027, 12.138]]}, "structure_after_r2SCAN": {"cell_angstrom": [10.5, 10.5, 29.0], "elements": "O O O O O Si Si O O O O O O O Si O O Si O O O Si Si Si Si O O Si O O O Si O Si O O O O O O O Si O O O Si O Si O O Si Si O O Si O Si O O Si Si O O O Si O Si O O Si O Si Hf Hf Hf Hf Hf O O O O Hf O O Hf O Hf Hf Hf O O O O Hf O Hf O O O O O O O O O O O O O O O Hf Hf O Hf O Hf O O O Hf O Hf O O O O Hf O Hf O Hf Hf Hf O O O O O O O O O Hf In Nd O O Nd O O O O Nd Nd O Nd O O Nd O O O In", "tags": "11101111001111100001111010001011000001101101100001000001001011000110000121212121212221212211122211122221221121121221221211112211111121221221221111111111111111111111", "positions_angstrom": [[4.507, 5.276, 14.134], [2.684, 8.501, 10.784], [2.189, 4.621, 9.955], [6.349, 4.383, 5.684], [6.929, 9.179, 8.86], [9.864, 6.37, 15.24], [1.878, 5.302, 11.39], [6.665, 6.717, 9.538], [3.03, 7.819, 6.037], [0.044, 4.913, 8.415], [10.448, 0.486, 9.612], [7.378, 4.76, 11.016], [8.032, 0.575, 10.446], [5.051, 3.934, 11.889], [4.684, 5.342, 12.589], [4.617, 9.996, 6.205], [5.6, 1.878, 5.691], [1.66, 4.864, 8.471], [2.139, 3.711, 7.439], [0.621, 6.311, 11.224], [0.65, 6.317, 16.278], [6.503, 3.404, 11.382], [2.519, 9.187, 9.353], [7.954, 4.515, 5.949], [7.108, 6.392, 11.09], [3.749, 8.804, 8.386], [10.024, 2.492, 7.37], [2.183, 3.877, 5.818], [6.37, 2.682, 9.958], [4.959, 3.397, 7.764], [4.511, 0.425, 11.41], [9.396, 1.443, 10.344], [3.728, 3.622, 5.388], [8.817, 10.15, 6.085], [9.662, 0.844, 5.353], [1.021, 2.878, 5.223], [1.15, 9.013, 8.383], [7.375, 2.698, 12.521], [8.529, 6.694, 11.806], [2.187, 6.271, 7.876], [10.025, 1.86, 11.781], [3.238, 1.111, 10.739], [5.723, 0.973, 8.163], [9.253, 8.766, 9.999], [2.082, 1.34, 11.899], [6.803, 7.678, 8.236], [1.872, 5.429, 5.409], [10.202, 9.527, 8.867], [5.679, 7.827, 7.067], [2.556, 0.28, 9.538], [5.149, 3.364, 6.136], [10.038, 2.383, 5.742], [9.385, 9.998, 7.586], [8.171, 4.303, 7.564], [5.798, 0.552, 6.581], [3.826, 2.342, 9.84], [9.48, 3.697, 8.312], [8.848, 3.365, 5.202], [6.964, 8.797, 11.453], [4.233, 8.568, 6.872], [7.694, 9.504, 10.239], [9.218, 2.974, 9.746], [7.244, 10.468, 6.202], [8.555, 5.945, 5.432], [9.135, 7.288, 6.152], [3.258, 5.95, 11.983], [5.175, 2.308, 8.947], [8.223, 7.359, 7.51], [0.26, 7.228, 6.329], [1.817, 6.752, 6.365], [8.934, 8.699, 5.35], [0.663, 0.953, 12.605], [0.67, 1.814, 22.66], [4.9, 5.339, 18.908], [3.264, 3.565, 21.575], [-0.253, 8.776, 18.979], [8.512, 7.064, 21.552], [3.567, 3.55, 19.441], [2.148, 5.313, 21.28], [6.291, 1.633, 17.129], [7.393, 5.315, 21.267], [2.402, 3.401, 17.687], [4.635, 3.569, 23.049], [7.077, 10.559, 23.085], [5.929, 1.813, 22.671], [8.799, 10.578, 19.394], [3.265, 7.066, 21.572], [7.458, 3.575, 17.489], [8.51, 10.564, 21.551], [1.821, 3.562, 23.096], [7.721, 3.234, 15.507], [0.804, 6.902, 18.967], [8.308, 10.74, 15.53], [5.929, 5.314, 22.669], [9.879, 3.564, 23.027], [0.674, 5.312, 22.662], [0.354, 1.376, 14.127], [9.873, 4.956, 14.389], [6.047, 7.073, 19.161], [4.674, 1.821, 21.09], [4.675, 8.815, 21.088], [7.078, 7.065, 23.083], [1.82, 7.065, 23.089], [3.574, 10.58, 19.442], [7.394, 8.814, 21.264], [9.921, 1.818, 21.07], [6.008, 3.524, 18.984], [8.751, 3.566, 19.469], [9.922, 8.818, 21.072], [3.529, 7.129, 19.346], [1.738, 3.709, 15.841], [5.931, 8.812, 22.667], [7.524, 7.129, 17.56], [7.077, 3.566, 23.085], [0.673, 8.816, 22.66], [0.982, 1.728, 17.408], [3.262, 10.568, 21.572], [4.633, 10.568, 23.044], [6.143, 10.57, 19.155], [1.819, 10.565, 23.093], [2.266, 10.618, 17.775], [8.747, 7.031, 19.262], [4.992, 1.763, 18.945], [3.687, 8.939, 17.485], [9.88, 7.066, 23.026], [4.634, 7.066, 23.048], [0.821, 10.553, 19.27], [5.037, 8.824, 19.008], [9.107, 4.82, 17.291], [2.331, 7.193, 17.553], [3.317, 5.296, 17.493], [10.041, 5.265, 18.985], [8.511, 3.565, 21.552], [10.171, 1.815, 19.035], [2.146, 1.817, 21.277], [9.922, 5.313, 21.074], [8.864, 1.881, 17.542], [2.149, 8.818, 21.279], [4.672, 5.319, 21.089], [1.097, 8.888, 17.421], [9.878, 10.57, 23.026], [7.393, 1.814, 21.274], [9.022, 8.956, 17.407], [7.645, 10.563, 17.634], [3.787, 9.198, 15.37], [-0.058, 9.571, 15.364], [10.439, 7.506, 14.102], [1.343, 4.269, 12.5], [9.462, 4.386, 12.231], [5.148, 9.893, 14.104], [2.156, 10.399, 15.688], [6.405, 5.401, 17.366], [0.826, 3.703, 18.931], [4.721, 8.869, 12.093], [10.079, 2.847, 15.704], [3.595, 1.775, 17.467], [2.285, 5.428, 14.574], [6.428, 8.825, 17.318], [0.258, 9.866, 12.58], [6.698, 1.449, 14.604], [2.932, 7.374, 15.54], [8.459, 6.945, 15.754], [5.76, 6.497, 12.043], [10.204, 7.962, 12.025]]}, "notes_on_the_results": {"known_limit": "Where our DFT code holds a lanthanide's 4f shell in the core, it uses pslibrary's PAW files with an added f projector. That projector was set by agreement with VASP, so a repeat in VASP isn't wholly independent. "}, "run_times": ["melt and quench of 2 cells with the learned potential PET-MAD, 64 runs (164 atoms): 2,383 to 6,488 s each on 4 vCPUs (AMD EPYC, Intel Xeon).", "r²SCAN relaxation in our DFT code, 128 runs (164 atoms): 178 to 1,226 s each on 16 vCPUs (AMD EPYC, Intel Xeon).", "HSE06 single point in our DFT code, 4 runs (164 atoms): 500 to 1,017 s each on 16 vCPUs (AMD EPYC, Intel Xeon)."]}